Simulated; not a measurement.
{"material": "amorphous Si₅₁H₄₉ at 1.760 g/cm³", "family": "covalent amorphous films", "design": {"base": "Si", "second": "H", "second_percent": 49, "third": null, "third_percent": 0, "fourth": null, "fourth_percent": 0, "packing": 87}, "nominal_atomic_percent": {"H": 49.0, "Si": 51.0}, "method": "Learned potentials (NEPs) cooled 6 melts of about 151 atoms (starting temperature 2200 to 2300 K) at 4.8 to 330 K/ps, at the design's density. Of several coolings of each, the amorphous one of lowest energy was annealed by the learned potential PET-MAD. The amorphous ones were 6 from NEP89. r²SCAN+rVV10 then relaxed each glass's atoms at 0 K. Springs hindered gas molecules from forming while it was hot, and where there is Si they also hinder any O from bonding to C or H. The density is an input. So fast a quench leaves far more dangling bonds than a real film has, and the composition may really crystallise or unmix. VASP then calculated the cells in r²SCAN+rVV10 at one k-point, without spin. A cell counts as relaxed if no force is over 0.15 eV/Å. A learned potential proposes how the ions follow a strain or a field, and directions in which it slides are pinned. That can leave one cell's modulus a fifth too high. The moduli are Voigt's averages, an upper bound. Neighbours are counted within 0.4 Å of the sum of their covalent radii but not across four-membered rings, and their means are over the atoms other than hydrogen. The mean bond length averages each kind of bond's median, and leaves out bonds to hydrogen. The formation energy is from the elements' crystals and molecules, whose runs had their own cutoff and k-meshes, with no correction. The electrons' responses are plain r²SCAN's. The spectrum is of independent electrons on a finer mesh, with the empty bands raised by HSE06's shift. The index is at 633 nm, from ε∞ in a finite field, with that spectrum's dispersion. A defect's absorption can pull a cell's index below √ε∞.", "check_against_measurements": {"summary": "Against measurements on deposited films, at their measured densities, this method's mean error, and its root-mean-square error in a change, were: Young's modulus 15% high and 31% (9 cases, and 4 with no value); index 31% high and 76% (10 cases, and 7 with no value); dielectric constant κ 4% low and 23% (13 cases, and 1 with no value). Over amorphous materials of all sorts, they were 1% high and 2% for 50 bond lengths, and 1% high and 13% for 53 coordination numbers. The index did no better than predicting no change. No formation energy or thermal conductivity was compared.", "properties": {"Young's modulus": {"bar": "missed, with an error in a change of 31%, against a bar of 22% and 143% for predicting no change", "least_change_taken_as_resolved": "37%"}, "dielectric constant κ": {"bar": "missed, with an error in a change of 23%, against a bar of 15% and 40% for predicting no change", "least_change_taken_as_resolved": "27%"}, "mean bond length": {"bar": "missed, with an error in a change of 2.7% among films, against a bar of 2% and 22% for predicting no change", "least_change_taken_as_resolved": "4%"}, "mean coordination number": {"bar": "missed, with an error in a change of 13% (15% among films), against a bar of 10% and 69% for predicting no change", "least_change_taken_as_resolved": "17%"}}, "failed": {"refractive index": "an error in a change of 76%, against a bar of 3.5% and 18% for predicting no change"}}, "density_g_per_cm3": {"mean": 1.76, "standard_error": 0.0, "cells": 6}, "youngs_modulus_gpa": {"mean": 46.161, "standard_error": 1.227, "cells": 6}, "refractive_index": {"mean": 2.862, "standard_error": 0.044, "cells": 4}, "static_dielectric_constant": {"mean": 8.494, "standard_error": 0.146, "cells": 3}, "mean_coordination": {"mean": 3.987, "standard_error": 0.003, "cells": 6}, "mean_bond_length_angstrom": {"mean": 2.339, "standard_error": 0.003, "cells": 6}, "formation_energy_ev_per_atom": {"mean": 0.153, "standard_error": 0.004, "cells": 6}, "pressure_gpa": {"mean": 1.511, "standard_error": 0.156, "cells": 6}, "reuss_lower_bound_on_youngs_modulus_gpa": 42.481, "neighbours": {"H": {"Si": {"number": 1.009, "median_distance_angstrom": 1.488}}, "Si": {"H": {"number": 0.97, "median_distance_angstrom": 1.488}, "Si": {"number": 3.017, "median_distance_angstrom": 2.339}}}, "notes_on_the_results": {"remarks": ["Cell 2 gave no ions' response. The learned potential, which proposes the ions' moves, kept sliding into other minima.", "HSE06's highest filled and lowest empty levels at Γ, which may be a defect's, lie 1.17, 1.13, 1.38, 1.16 eV apart in the cells. It puts the six levels on each side of the gap 0.46 eV further apart, on average, than r²SCAN does.", "The cells' own indices are 2.920, 2.796, 2.777, 2.951.", "These cells' mean spectrum absorbs at the index's wavelength (α is about 30,000 cm⁻¹), so that figure is the real part."]}, "run_times": ["melt and quenches on learned NEPs in LAMMPS, and an anneal on PET-MAD-S 1.6, 6 runs (151 atoms): 4,436 to 7,321 s each on 4 vCPUs (AMD EPYC, Intel Xeon).", "r²SCAN+rVV10 relaxation in VASP, 6 runs (151 atoms): 380 to 1,554 s each on 16 vCPUs (AMD EPYC, Intel Xeon).", "r²SCAN response to a field in VASP, 4 runs (151 atoms): 523 to 1,270 s each on 16 vCPUs (AMD EPYC, Intel Xeon).", "r²SCAN+rVV10 force constants in VASP, 3 runs (151 atoms): 516 to 807 s each on 16 vCPUs (AMD EPYC).", "r²SCAN+rVV10 elastic constants in VASP, 6 runs (151 atoms): 769 to 1,863 s each on 16 vCPUs (AMD EPYC, Intel Xeon).", "HSE06 levels in VASP, 4 runs (151 atoms): 65 to 123 s each on 16 vCPUs (AMD EPYC, Intel Xeon).", "r²SCAN optical spectrum in VASP, 4 runs (151 atoms): 467 to 671 s each on 16 vCPUs (AMD EPYC).", "r²SCAN+rVV10 force constants in VASP, with no result: 685 s on 16 vCPUs (AMD EPYC)."]}